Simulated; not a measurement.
{"formula": "Ca2LaCu6", "space_group": "P6/mmm", "property": "optical response and colour of a metal", "method": {"name": "r²SCAN", "program": "dft", "known_error": "In our tests on 21 metals, its reflectance near 633 nm missed the measured one by 4 percentage points in the median, but by 19 to 28 in copper, TiN and AuAl₂, and in an earlier test by 38 in VN."}, "notes": ["The spectrum is that of independent particles, without local fields or spin–orbit coupling. The free electrons' damping isn't calculated, but taken as 0.1 eV. The transitions between bands are smeared by 0.1 eV, and their lifetimes, which would smooth peaks and dips, are left out.", "A reflectance is a flat surface's at normal incidence, and the colour is that of its mirror reflection in daylight. They and ε are means over polarisations. The film is free-standing and has that mean ε, and the sunlight is AM1.5G. The sphere is far smaller than the wavelength, and a value for a range is a mean over photon energy.", "r²SCAN puts the filled d bands of Cu too high, so any transitions from them begin too low, in a true metal by some tenths of an eV. r²SCAN misplaces the f levels of La, so the transitions from or to them are unreliable.", "The lowest plasmon is taken as the first energy at which ε₁ rises through zero with an ε₂ under 2, or under 5 if that zero is sharp. The strongest peak of energy loss can lie far higher. Over 8 eV ε₁ often grazes zero, so the plasmon can be many eV wide, and another zero could have counted. Its energy hasn't been tested against measurement."], "structure": {"cell": {"a": 7.253, "c": 3.936}, "sites": [["Ca", "2c", "1/3", "2/3", 0], ["La", "1a", 0, 0, 0], ["Cu", "6k", 0.3343, 0, 0.5]], "relaxed_in": "r²SCAN", "starting_structure": "a calculated one from the Alexandria database"}, "values": {"unscreened_plasma_energy_of_free_electrons_eV": 4.7, "least_unscreened_plasma_energy_over_polarisations_eV": 4.03, "polarisation_of_plasmon_and_onset": "across c", "lowest_plasmon_eV": 9.03, "interband_onset_eV": null, "reflectance_percent": {"450 nm": 49, "550 nm": 53, "633 nm": 66, "650 nm": 68}, "permittivity_at_633_nm": {"ε1": -9.8, "ε2": 10}, "interband_ε2": {"0.5 eV": 86, "0.75 eV": 35, "1 eV": 23, "1.25 eV": 21, "1.5 eV": 19, "2 eV": 9.3, "3 eV": 8.4, "5 eV": 3.7}, "plasmonic_quality_−ε1/ε2_at_633_nm": 0.98, "colour_CIELAB": {"L*": 80, "a*": 7, "b*": 7, "C*": 10}, "sunlight_absorbed_by_an_opaque_piece_percent": 34, "daylight_through_a_10_nm_film_percent": 40, "width_of_hyperbolic_range_eV": 0.0, "absorption_of_a_small_sphere_in_water_um2_per_um3": {"400 to 700 nm": 26, "700 to 1350 nm": 5.6}, "mean_interband_ε2_from_800_to_2500_nm": 31}, "ground_state": {"method": "r²SCAN", "program": "dft", "energy_above_hull_meV_per_atom": 30, "magnetic_order": "none"}, "notes_on_the_results": {"notes": ["The free electrons' plasma energy is 4.70 eV (5.0 across c and 4.0 along c). The plasmon is given for light polarised across c, where the crystal conducts best. With the transitions between bands, the lowest plasmon lies at 9.03 eV, where that polarisation's ε₁ rises through zero and ε₂, with the free electrons' part, is 1.4.", "For light polarised across c, the ε₂ of the transitions between bands is already over 1 at 0.3 eV, the lowest energy that is looked at, so no onset is given. A clear window, in which it stays under 1 just above the plasmon, is looked for only where the plasmon lies under 5 eV.", "At 633 nm, by axis, ε is −12 + 10i across c and −4.9 + 9.4i along c. Depending on the polarisation, it reflects 72% across c and 55% along c, a contrast of 17 points.", "The absorption of a small sphere of it in water has no strong, clear peak between 0.5 and 5 eV, but rises to 130 μm² per μm³ by 5 eV. The sphere's plasmon needs ε₁ near −3.5 and a small ε₂.", "From 3.13 eV to 3.71 eV, ε₁ is negative for one polarisation and positive for another, and that is the widest of several such stretches. But to count as hyperbolic it has to be larger in size than ε₂ in both, and no such range is 0.05 eV wide. Within that stretch it comes nearest at 3.52 eV, where ε is −4.5 + 6.6i across c and 0.75 + 7.9i along c."]}, "run_times": {"this_property": ["r²SCAN single point with independent-particle optics (9 atoms, 396 k-points, 148 bands, k·p interpolation between the k-points): 99 s on 4 vCPUs (AMD EPYC)."]}}